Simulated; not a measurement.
{"formula": "CaPdAu3", "space_group": "Cmcm", "property": "Bader charges", "method": {"name": "r²SCAN, with Bader's analysis of the density", "program": "our DFT code", "known_error": "In our tests on over 100 crystals, our DFT code's and VASP's mean charges of an element differed by 0.01 e in the median, and by about 0.3 e at most, in perchlorates, where our DFT code's match a calculation with all the electrons."}, "notes": ["Sites are numbered by element in the order of the structure's list, and are given only where an element's atoms differ by 0.05 e or more.", "A Bader charge is not an oxidation state: in a salt it's usually smaller, and in an alloy it also counts how the atoms share the space.", "Our own script averages the atoms' charges, and gives any maximum of the density on a bond between two like atoms of a non-metal or metalloid to those atoms.", "Electrons between the atoms, as in an electride, count as an atom's unless the density has a maximum there.", "The values leave out spin–orbit coupling."], "values": {"mean_charges_e": {"Ca": 1.48, "Pd": -0.22, "Au": -0.42}, "charges_of_unlike_sites_e": {"Au1": -0.38, "Au2": -0.44}, "mean_basin_volumes_Å3": {"Ca": 13.8, "Pd": 17.9, "Au": 23.0}}, "structure": {"cell": {"a": 5.533, "b": 13.423, "c": 5.424}, "sites": [["Ca", "4c", 0, 0.4059, 0.25], ["Pd", "4a", 0, 0, 0], ["Au", "4c", 0, 0.8202, 0.25], ["Au", "8g", 0.247, 0.6433, 0.25]], "relaxed_in": "r²SCAN", "starting_structure": "a calculated one from the Alexandria database"}, "ground_state": {"method": "r²SCAN", "program": "our DFT code", "energy_above_hull_meV_per_atom": 37, "magnetic_order": "none"}, "run_times": {"this_property": ["Our DFT code, r²SCAN single point with Bader charges (10 atoms, 480 k-points): 38 s on 4 vCPUs (AMD EPYC)."]}}